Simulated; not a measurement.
{"material": "amorphous SiO₂/largely crystalline HfO₂ with an oxide layer of Lu", "family": "dipole layers between amorphous silica and largely crystalline hafnia", "design": {"dopant": "Lu", "codopant": null, "share": 50}, "added_cations_1e14_per_cm2": {"Lu": 7.26}, "method": "Learned potentials made this structure. NEP89 quenched the two films, and PET-MAD relaxed them, and then, with every mass set to 25 u, melted the middle of the stack at 5000 K, held it at 3200 K for 4.5 ps, cooled it to 1400 K in 9 ps and then to 100 K, and relaxed it. r²SCAN at 500 eV (PAW, Γ point, dipole correction) then relaxed it for up to 12 steps, towards 0.12 eV/Å. Atoms tagged 0 stayed where the potentials put them, and those tagged 2 moved as one body. The undoped stacks' and crystalline oxides' values were calculated beforehand in the DFT code, with the same PAW files. A threshold shift is the vacuum step of a blank, which is the same stack with a layer of HfO₂, less this stack's.", "check_against_measurements": "This method missed its check: for six elements, differences between mean shifts were 0.32 V off, where 0.25 was allowed and predicting no change gives 0.44. That supports a large change's direction, and not its size. The other quantities are unchecked. No measured shift was compared for Lu.", "limits": "There is no silicon channel, gate metal or fixed charge, and the layer was put at the interface by hand. The potentials have no explicit long-range electrostatics. PET-MAD's energies favour large dipoles more than r²SCAN's do, so it probably exaggerates differences between layers. The slab's free faces can set its gap. The melt's height is fixed by an assumed volume for each oxide, which the added thickness mostly repeats.", "note": "This is one small glass. Its step scatters from glass to glass by 0.6 to 1.2 V, depending on the layer, so only the mean of many is a prediction. A state's shares are as the DFT code divides it among the atoms, and another division would give other shares.", "zero_of_the_shifts": "The blank only adds HfO₂ to HfO₂, which should shift nothing, yet its vacuum step lies 0.26 ± 0.05 V from that of the stack with no layer, for an unknown cause. So the zero of these shifts is unsure by about that much, and those from the blank were mostly more negative than the measured ones. This layer's mean shift is negative from the blank and positive from the stack with no layer, so the calculation doesn't show which way it moves a threshold.", "threshold_shift_of_all_cells_V": {"mean": -0.252, "standard_error": 0.076, "cells": 128, "mean_from_the_stack_with_no_layer": 0.013}, "r2SCAN": {"vacuum_step_hafnia_less_silica_eV": -1.49, "slab_gap_eV": 4.075, "highest_filled_state_shares": {"Si": 0.03, "O": 0.87, "Hf": 0.0, "Lu": 0.09}, "lowest_empty_state_shares": {"Si": 0.0, "O": 0.43, "Hf": 0.53, "Lu": 0.03}, "threshold_shift_V": -0.111, "largest_force_left_eV_per_angstrom": 0.243, "dopants": {"Lu": {"effective_coordination_number": 4.92, "oxygen_bond_angstrom": 2.2, "share_of_its_oxygens_on_Si": 0.56, "share_of_its_oxygens_on_Hf": 0.65}}, "Si_O_Si_bridges": 39, "oxygens_on_one_Si": 18, "O_O_bonds": 0}, "structure_from_the_learned_potentials": {"cell_angstrom": [10.5, 10.5, 29.0], "elements": "Si Si Si Si O Si O O O O O O O O Si O Si O O O O Si Si O Si O Si Si O Si O Si O O Si O O Si Si O Si O O O Si O Si O O O O O O O O Si O O O Si O O O O O O Si O O O Si O O O O Hf Hf Hf O O Hf O Hf O Hf O O Hf O O Hf Hf O O Hf Hf O O Hf Hf O O O O Hf O O Hf O Hf O O Hf O O O O O O O Hf O O O O Hf Hf O O O O O Hf Hf O O O O O O O O Hf Hf O O O Lu Lu O O O O Lu O O Lu O O Lu Lu Lu O Lu", "tags": "10110101010010101001100110010000001010010001110011011111001011010101111012222222211112211112212111111122111221212121221211121121221112221212222211111111111111111111", "positions_angstrom": [[2.37, 10.091, 12.45], [0.029, 0.477, 6.222], [10.37, 0.622, 16.677], [1.368, 0.946, 9.87], [0.359, 4.674, 5.582], [9.252, 2.421, 10.994], [9.82, 3.483, 7.604], [8.201, 1.192, 11.42], [0.684, 6.24, 7.792], [9.407, 9.381, 12.35], [0.181, 1.954, 5.57], [3.672, 9.9, 7.874], [0.166, 7.416, 10.011], [10.15, 7.222, 5.593], [4.528, 3.953, 9.511], [7.643, 7.976, 5.671], [10.358, 6.048, 9.154], [6.54, 6.491, 7.469], [8.519, 3.264, 5.302], [4.67, 10.313, 10.188], [1.45, 8.782, 11.984], [5.299, 6.483, 8.481], [2.772, 0.63, 7.272], [9.53, 3.255, 12.291], [8.312, 10.011, 11.423], [7.267, 3.893, 7.524], [9.726, 9.904, 8.742], [1.898, 4.864, 10.98], [4.418, 3.445, 7.973], [9.18, 8.419, 6.098], [9.658, 9.838, 5.422], [4.358, 3.107, 6.402], [4.987, 6.878, 5.39], [2.139, 1.494, 8.5], [6.781, 6.273, 14.011], [1.559, 10.446, 6.43], [2.169, 6.465, 11.439], [0.732, 6.16, 6.162], [6.57, 6.749, 5.881], [5.23, 7.986, 9.079], [3.713, 6.039, 6.053], [9.44, 8.628, 7.717], [3.912, 6.239, 7.657], [5.174, 2.913, 10.481], [4.136, 9.17, 9.249], [1.867, 4.087, 12.378], [8.556, 4.02, 8.479], [9.779, 0.637, 7.666], [3.734, 9.198, 12.767], [7.158, 5.035, 13.093], [2.232, 6.563, 5.66], [0.138, 1.89, 10.31], [5.404, 5.336, 9.586], [6.464, 8.491, 16.22], [8.397, 3.17, 9.826], [1.585, 7.866, 10.656], [7.074, 5.351, 5.231], [8.817, 5.601, 8.802], [9.225, 0.335, 17.902], [9.993, 3.36, 5.993], [0.498, 4.907, 10.151], [8.935, 8.512, 16.474], [3.708, 4.437, 5.705], [0.672, 9.998, 9.493], [3.584, 1.677, 6.314], [6.324, 5.723, 15.509], [7.146, 3.866, 5.899], [3.01, 4.33, 9.988], [2.784, 8.364, 9.747], [8.546, 9.816, 9.813], [2.14, 4.071, 14.0], [5.812, 2.971, 5.669], [8.321, 6.834, 14.524], [0.756, 6.782, 23.716], [7.76, 6.782, 23.709], [4.26, 0.163, 22.239], [6.009, 2.828, 23.339], [7.759, 0.165, 22.24], [6.009, 4.298, 21.947], [9.511, 6.826, 21.754], [9.508, 2.827, 23.346], [4.223, 0.337, 20.109], [2.411, 9.509, 15.574], [6.756, 1.58, 15.915], [5.718, 9.49, 13.552], [6.01, 6.826, 21.754], [9.51, 4.298, 21.955], [2.483, 6.369, 19.442], [4.479, 10.162, 15.355], [6.564, 2.614, 18.572], [7.639, 6.875, 16.752], [7.76, 5.413, 22.236], [7.755, 3.975, 23.767], [7.98, 7.49, 18.848], [0.759, 5.415, 22.242], [6.918, 3.451, 16.783], [0.755, 0.307, 19.956], [7.492, 9.753, 14.368], [7.569, 10.282, 16.291], [2.624, 9.757, 19.425], [8.764, 3.698, 15.767], [0.718, 5.528, 20.073], [2.506, 1.578, 21.757], [2.508, 9.551, 21.955], [9.64, 1.483, 19.615], [9.68, 3.384, 18.935], [1.428, 8.123, 19.161], [0.757, 0.165, 22.242], [6.011, 1.575, 21.756], [6.073, 6.584, 19.646], [2.505, 6.829, 21.758], [9.982, 6.193, 17.609], [4.259, 5.414, 22.238], [5.521, 6.758, 17.719], [4.261, 6.78, 23.712], [6.783, 9.618, 11.781], [9.508, 9.55, 21.95], [4.26, 3.973, 23.765], [4.038, 8.178, 19.243], [6.01, 9.547, 21.95], [6.064, 1.048, 19.538], [6.15, 10.233, 18.018], [7.491, 5.31, 20.228], [0.758, 1.532, 23.717], [2.518, 5.442, 17.718], [9.262, 5.344, 19.291], [2.509, 2.827, 23.342], [7.907, 0.528, 20.135], [7.758, 9.224, 23.767], [0.756, 9.225, 23.768], [7.677, 5.07, 17.778], [3.146, 5.353, 14.334], [4.814, 8.76, 17.307], [2.508, 8.077, 23.343], [4.26, 9.222, 23.766], [0.759, 3.975, 23.769], [2.841, 2.767, 14.549], [7.759, 1.532, 23.716], [3.176, 10.058, 17.564], [4.258, 1.531, 23.711], [2.509, 4.3, 21.953], [9.508, 1.578, 21.76], [6.009, 8.076, 23.339], [9.508, 8.076, 23.34], [5.013, 3.585, 16.264], [0.702, 4.453, 14.709], [9.472, 0.396, 15.369], [4.657, 1.805, 14.991], [0.158, 4.044, 16.741], [2.265, 0.663, 11.22], [5.328, 0.998, 13.155], [4.338, 5.606, 20.078], [1.948, 0.127, 13.909], [9.071, 4.473, 13.829], [0.603, 1.986, 17.007], [0.798, 9.785, 16.825], [9.966, 8.402, 18.279], [5.661, 7.373, 13.538], [3.574, 7.798, 15.877], [2.896, 7.261, 13.486], [5.858, 1.154, 11.152], [4.13, 5.542, 16.306], [1.286, 8.111, 14.587], [9.619, 8.822, 14.338]]}, "structure_after_r2SCAN": {"cell_angstrom": [10.5, 10.5, 29.0], "elements": "Si Si Si Si O Si O O O O O O O O Si O Si O O O O Si Si O Si O Si Si O Si O Si O O Si O O Si Si O Si O O O Si O Si O O O O O O O O Si O O O Si O O O O O O Si O O O Si O O O O Hf Hf Hf O O Hf O Hf O Hf O O Hf O O Hf Hf O O Hf Hf O O Hf Hf O O O O Hf O O Hf O Hf O O Hf O O O O O O O Hf O O O O Hf Hf O O O O O Hf Hf O O O O O O O O Hf Hf O O O Lu Lu O O O O Lu O O Lu O O Lu Lu Lu O Lu", "tags": "10110101010010101001100110010000001010010001110011011111001011010101111012222222211112211112212111111122111221212121221211121121221112221212222211111111111111111111", "positions_angstrom": [[2.332, 10.166, 12.42], [0.029, 0.477, 6.222], [10.306, 0.835, 16.582], [1.344, 0.981, 9.856], [0.359, 4.674, 5.582], [9.241, 2.447, 11.002], [9.82, 3.483, 7.604], [8.22, 1.202, 11.428], [0.684, 6.24, 7.792], [9.379, 9.352, 12.323], [0.181, 1.954, 5.57], [3.672, 9.9, 7.874], [0.14, 7.444, 9.997], [10.15, 7.222, 5.593], [4.491, 3.986, 9.5], [7.643, 7.976, 5.671], [10.347, 6.065, 9.15], [6.54, 6.491, 7.469], [8.519, 3.264, 5.302], [4.621, 10.303, 10.21], [1.434, 8.845, 11.949], [5.299, 6.483, 8.481], [2.772, 0.63, 7.272], [9.491, 3.301, 12.298], [8.296, 10.023, 11.408], [7.267, 3.893, 7.524], [9.726, 9.904, 8.742], [1.878, 4.906, 10.97], [4.418, 3.445, 7.973], [9.18, 8.419, 6.098], [9.658, 9.838, 5.422], [4.358, 3.107, 6.402], [4.987, 6.878, 5.39], [2.139, 1.494, 8.5], [6.746, 6.4, 13.944], [1.559, 10.446, 6.43], [2.117, 6.501, 11.454], [0.732, 6.16, 6.162], [6.57, 6.749, 5.881], [5.22, 7.987, 9.08], [3.713, 6.039, 6.053], [9.44, 8.628, 7.717], [3.912, 6.239, 7.657], [5.077, 2.938, 10.503], [4.118, 9.161, 9.251], [1.87, 4.097, 12.35], [8.556, 4.02, 8.479], [9.779, 0.637, 7.666], [3.679, 9.281, 12.787], [7.175, 5.168, 13.041], [2.232, 6.563, 5.66], [0.12, 1.928, 10.304], [5.413, 5.335, 9.582], [6.416, 8.615, 16.104], [8.372, 3.17, 9.826], [1.558, 7.895, 10.646], [7.074, 5.351, 5.231], [8.817, 5.601, 8.802], [9.104, 0.594, 17.775], [9.993, 3.36, 5.993], [0.471, 4.93, 10.159], [8.858, 8.684, 16.54], [3.708, 4.437, 5.705], [0.665, 10.017, 9.499], [3.584, 1.677, 6.314], [6.238, 5.883, 15.424], [7.146, 3.866, 5.899], [2.981, 4.417, 9.944], [2.766, 8.347, 9.728], [8.535, 9.833, 9.799], [2.104, 4.148, 13.972], [5.812, 2.971, 5.669], [8.264, 6.986, 14.511], [0.686, 6.787, 23.587], [7.689, 6.786, 23.58], [4.189, 0.168, 22.109], [5.938, 2.832, 23.21], [7.688, 0.17, 22.111], [5.938, 4.303, 21.817], [9.441, 6.831, 21.624], [9.438, 2.832, 23.216], [4.14, 0.345, 19.976], [2.306, 9.651, 15.51], [6.706, 1.731, 15.828], [5.681, 9.565, 13.517], [5.94, 6.83, 21.624], [9.439, 4.303, 21.826], [2.41, 6.548, 19.308], [4.448, 10.274, 15.305], [6.651, 2.63, 18.561], [7.57, 6.998, 16.678], [7.689, 5.417, 22.106], [7.684, 3.98, 23.637], [7.945, 7.548, 18.906], [0.689, 5.419, 22.112], [6.87, 3.559, 16.793], [0.539, 0.378, 19.79], [7.464, 9.885, 14.299], [7.501, 10.432, 16.203], [2.458, 9.883, 19.244], [8.683, 3.982, 15.851], [0.703, 5.597, 19.977], [2.435, 1.583, 21.627], [2.437, 9.556, 21.826], [9.496, 1.684, 19.517], [9.605, 3.581, 18.858], [1.159, 8.249, 19.109], [0.686, 0.17, 22.112], [5.94, 1.58, 21.626], [6.092, 6.396, 19.433], [2.435, 6.834, 21.628], [9.694, 6.178, 17.463], [4.188, 5.418, 22.108], [5.385, 6.996, 17.641], [4.19, 6.784, 23.582], [6.759, 9.654, 11.751], [9.437, 9.554, 21.82], [4.189, 3.977, 23.635], [3.694, 8.279, 19.03], [5.939, 9.552, 21.82], [6.001, 1.074, 19.461], [6.088, 10.331, 17.907], [7.529, 5.206, 20.149], [0.688, 1.537, 23.587], [2.332, 5.566, 17.58], [9.286, 5.57, 19.294], [2.438, 2.832, 23.212], [7.851, 0.5, 20.012], [7.687, 9.228, 23.637], [0.685, 9.23, 23.638], [7.124, 5.291, 17.838], [3.114, 5.426, 14.297], [4.73, 8.913, 17.176], [2.437, 8.082, 23.214], [4.189, 9.227, 23.636], [0.688, 3.98, 23.64], [2.776, 2.852, 14.573], [7.688, 1.537, 23.586], [3.104, 10.244, 17.431], [4.188, 1.535, 23.581], [2.438, 4.304, 21.823], [9.438, 1.583, 21.63], [5.939, 8.08, 23.21], [9.437, 8.081, 23.21], [4.963, 3.703, 16.279], [0.662, 4.572, 14.652], [9.427, 0.548, 15.276], [4.633, 1.917, 14.931], [0.219, 4.306, 16.765], [2.254, 0.729, 11.195], [5.293, 1.072, 13.098], [4.241, 5.672, 19.921], [1.876, 0.245, 13.854], [9.045, 4.557, 13.832], [0.538, 2.19, 16.935], [0.718, 9.998, 16.796], [9.709, 8.861, 18.452], [5.626, 7.475, 13.44], [3.502, 7.917, 15.746], [2.845, 7.363, 13.496], [5.85, 1.182, 11.095], [4.089, 5.67, 16.259], [1.188, 8.23, 14.564], [9.555, 8.914, 14.35]]}, "run_times": ["melt and quench of 2 cells with the learned potential PET-MAD, 64 runs (164 atoms): 2,737 to 4,659 s each on 4 vCPUs (AMD EPYC, Intel Xeon).", "r²SCAN relaxation, 128 runs (164 atoms): 130 to 1,307 s each on 16 vCPUs (AMD EPYC, Intel Xeon).", "HSE06 single point, 4 runs (164 atoms): 473 to 563 s each on 16 vCPUs (AMD EPYC)."]}